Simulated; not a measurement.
{"formula": "RaCuFeCmO5", "space_group": "P4mm", "property": "Bader charges", "method": {"name": "r²SCAN+U (U = 3 eV on Cu and 2.5 eV on Fe), with Bader's analysis of the density", "program": "our DFT code", "known_error": "In our tests on over 100 crystals, our DFT code's and VASP's mean charges of an element differed by 0.01 e in the median, and by about 0.3 e at most, in perchlorates, where our DFT code's match a calculation with all the electrons."}, "notes": ["Sites are numbered by element in the order of the structure's list, and are given only where an element's atoms differ by 0.05 e or more.", "A Bader charge is not an oxidation state: in a salt it's usually smaller, and in an alloy it also counts how the atoms share the space.", "Our own script averages the atoms' charges, and gives any maximum of the density on a bond between two like atoms of a non-metal or metalloid to those atoms.", "The values leave out spin–orbit coupling.", "The remaining notes are on the crystal's structure and ground state.", "Nearly all the compounds of Cm and Ra from which the hull is built are copies of like elements' compounds, so a missing competing phase is likelier than usual.", "The ground state's two gaps alone don't show whether spin–orbit coupling has inverted the bands.", "In our tests on ten oxides and oxychlorides of divalent Cu, the gap in r²SCAN with a U missed measured ones by 0.4 eV on average, and was from 1.0 too narrow to 0.4 too wide.", "With spin–orbit coupling a gap in r²SCAN+U is usually too narrow, unless the bands are inverted, so it needn't be nearer the real one than the gap without.", "r²SCAN+U can choose the wrong magnetic order, or give one to a crystal that really has none.", "Where Cu is beyond divalent, the gap and the moments can be false: r²SCAN with a U gave both to LaCuO₃, whose films are paramagnetic metals (Wang et al., arXiv:2504.07369, 2025)."], "structure": {"cell": {"a": 3.934, "c": 7.929}, "sites": [["Ra", "1a", 0, 0, 0], ["Cu", "1b", 0.5, 0.5, 0.2606], ["Fe", "1b", 0.5, 0.5, 0.7213], ["Cm", "1a", 0, 0, 0.4748], ["O", "1b", 0.5, 0.5, 0.9539], ["O", "2c", 0.5, 0, 0.2856], ["O", "2c", 0.5, 0, 0.6602]], "relaxed_in": "r²SCAN+U (U = 3 eV on Cu and 2.5 eV on Fe)", "starting_structure": "a guess, made by putting other elements into another crystal's structure, with its cell estimated from like compounds, by learned potentials and a fit to DFT's volumes"}, "values": {"mean_charges_e": {"Ra": 1.61, "Cu": 1.09, "Fe": 1.77, "Cm": 2.12, "O": -1.32}, "charges_of_unlike_sites_e": {"O1": -1.34, "O2": -1.28, "O3": -1.35}, "mean_basin_volumes_Å3": {"Ra": 24.7, "Cu": 10.3, "Fe": 8.7, "Cm": 16.1, "O": 12.6}}, "ground_state": {"method": "r²SCAN+U", "program": "our DFT code", "energy_above_hull_meV_per_atom": 0, "magnetic_order": "antiferromagnetic"}, "run_times": {"this_property": ["Our DFT code, r²SCAN+U single point with Bader charges (18 atoms, 200 k-points, spin-polarised): 54 s on 16 vCPUs (Intel Xeon)."]}}